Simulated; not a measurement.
{"formula": "Rb2NaPaSe4", "space_group": "P2/m", "property": "relaxed structure and formation energy", "method": {"name": "r²SCAN+rVV10", "program": "dft", "known_error": "On compounds of Pa to Cm in our tests, with or without rVV10, it missed over 50 measured formation enthalpies by 0.07 to 0.08 eV per atom and 147 volumes by 2.2% on average. Its competing phases and elements may have used any of our builds. Put on one zero, their energies agreed within 0.13 meV per atom in nine of ten, but about one magnetic run in fifty ended in another state."}, "notes": ["A learned potential took the relaxation's first steps, and DFT finished it. No distortion of lower symmetry was looked for, except any that an order of spins or orbitals brings, so the crystal may be unstable against one.", "The values with spin–orbit coupling rest on a further run, with no atom moved. All the others leave it out. With Pa to Cm we haven't tested the coupling's effect on the formation energy against measurement, and it can differ much between functionals and between programs.", "The hull is built from a list of measured and predicted phases of these elements, in the same method. Most of those were relaxed by a learned potential and then loosely by DFT, which in a few left the potential's cell as it was.", "In our tests the cohesive energies of Th to Cm missed by up to 1 eV per atom.", "A label such as Rb1 counts that element's sites, in the structure's order.", "The formation energy is relative to bcc Rb, bcc Na, tetragonal Pa and trigonal Se.", "Our list of phases has no other structure of this formula, so none was compared.", "Few compounds of Pa have been made, so a missing competing phase is likelier than usual.", "Protactinium has no stable isotope, so this crystal is radioactive.", "The gap in r²SCAN+rVV10 is typically 20 to 30% too narrow, by our tests.", "With spin–orbit coupling a gap in r²SCAN+rVV10 is usually too narrow, so it needn't be nearer the real one than the gap without."], "structure": {"cell": {"a": 7.352, "b": 4.318, "c": 8.166, "beta": 107.24}, "sites": [["Rb", "1a", 0, 0, 0], ["Rb", "1e", 0.5, 0.5, 0], ["Na", "1f", 0, 0.5, 0.5], ["Pa", "1g", 0.5, 0, 0.5], ["Se", "2m", 0.264, 0, 0.6967], ["Se", "2n", 0.2855, 0.5, 0.3057]], "relaxed_in": "r²SCAN+rVV10", "before_relaxation": {"source": "a calculated one from the Alexandria database", "space_group": "P2/m", "cell": {"a": 7.536, "b": 4.38, "c": 8.256, "beta": 107.48}, "sites": [["Rb", "1a", 0, 0, 0], ["Rb", "1e", 0.5, 0.5, 0], ["Na", "1f", 0, 0.5, 0.5], ["Pa", "1g", 0.5, 0, 0.5], ["Se", "2m", 0.2677, 0, 0.6945], ["Se", "2n", 0.2906, 0.5, 0.3078]]}}, "values": {"formation_energy_eV_per_atom": -1.55, "energy_above_hull_meV_per_atom": 19, "cohesive_energy_eV_per_atom": 4.11, "band_gap_eV": 1.46, "gap_is_direct": false, "least_direct_gap_eV": 1.55, "density_g_per_cm3": 4.97, "volume_Å3_per_atom": 30.95, "magnetic_order": "none", "formation_energy_with_spin_orbit_eV_per_atom": -1.558, "band_gap_with_spin_orbit_eV": 1.2, "least_direct_gap_with_spin_orbit_eV": 1.3, "dimensions_of_bonding": 3, "is_polar": false, "nearest_neighbours_Å": {"Pa–Se": 2.69, "Na–Se": 2.98, "Rb–Se": 3.32}, "neighbours": {"Rb1": "6 Se (4 at 3.49 and 2 at 3.57 Å) [RbSe₆ octahedron, angles 76 to 104°]", "Rb2": "6 Se (2 at 3.32 and 4 at 3.36 Å)", "Na": "6 Se (2 at 2.98 and 4 at 3.03 Å) [NaSe₆ octahedron, angles 81 to 99°]", "Pa": "6 Se (2 at 2.69 and 4 at 2.86 Å) [PaSe₆ octahedron, angles 82 to 98°]", "Se1": "1 Pa at 2.69 Å, 2 Na at 3.03 Å and 3 Rb (2 at 3.36 and 1 at 3.57 Å)", "Se2": "2 Pa at 2.86 Å, 1 Na at 2.98 Å and 3 Rb (1 at 3.32 and 2 at 3.49 Å)"}, "lowest_mixture_of_other_formulas": [{"formula": "Rb3PaSe4", "space_group": "P2/c", "share_of_atoms": 0.667, "formation_energy_eV_per_atom": -1.59, "structure_is_by_analogy": true}, {"formula": "Na3PaSe4", "space_group": "P2/c", "share_of_atoms": 0.333, "formation_energy_eV_per_atom": -1.528, "structure_is_by_analogy": true}], "energy_above_that_mixture_meV_per_atom": 19}, "notes_on_the_results": {"notes": ["Through its 6 Se, Na shares edges with 2 Na and 4 Pa. Through its 6 Se, Pa shares edges with 4 Na and 2 Pa. That count leaves out Rb.", "No moments survive from a start with parallel spins.", "The band gap is indirect, from the zone-boundary point k = (0.5, 0, −0.5) to the zone-boundary point k = (0.5, 0.5, 0). The least direct gap lies at the zone-boundary point k = (0.5, 0.5, 0). Here k is in the reciprocal axes of the conventional cell."]}, "run_times": {"relaxation_and_ground_state": ["The learned potential PET-MAD, first guess at the structure, which DFT may not use (8 atoms): 10 s on 4 vCPUs (AMD EPYC).", "r²SCAN+rVV10 single point, 3 runs (8 atoms): from 10 s (32 k-points) to 35 s (168 k-points) on 4 vCPUs (Intel Xeon), summing to 57 s.", "r²SCAN+rVV10 relaxation (8 atoms, 36 k-points, 6 steps): 16 s on 4 vCPUs (Intel Xeon).", "r²SCAN+rVV10 single point with band energies (8 atoms, 36 k-points, bands at 101 k-points): 10 s on 16 vCPUs (Intel Xeon).", "r²SCAN+rVV10 single point with band energies (8 atoms, 36 k-points, bands at 37 k-points): 27 s on 4 vCPUs (Intel Xeon).", "r²SCAN+rVV10+SOC single point with band energies, 2 runs (8 atoms, 32 k-points): 10 s (with a search for the band edges over many further k-points) and 12 s (bands at 14 k-points) on 16 vCPUs (Intel Xeon).", "Together these used 16 vCPU-minutes."]}}